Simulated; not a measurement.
{"formula": "Ba12Cl5F19", "space_group": "P-62m", "property": "surface energy and band edges", "of": {"face": "(1 0 -1 0)", "terminations": ["F, with BaF at 0.16 Å beneath it as cut", "Cl, with Ba at 0.29 Å beneath it as cut"]}, "method": {"name": "r²SCAN on a slab, with HSE06 for the band edges that are marked so", "program": "dft", "known_error": "In our tests on ten faces, ionisation energies were on average 0.4 eV off in HSE06 and 0.8 in r²SCAN, and up to 1.1 and 1.7 too low (MgO), and seven faces' affinities 0.3 and 0.4 eV off on average, and up to 0.9 and 1.2; the surface energy is untested."}, "notes": ["The band edges are the crystal's own, and leave out the face's states in the gap, which either side may hold.", "The cut breaks 11.7 Ba–F (2.57 to 3.01 Å) and 6.7 Ba–Cl (3.32 to 3.36 Å) bonds per nm², for the two new faces together.", "The slab's two sides differ, so its energy and stress are their means, and any pair of numbers is in the order of the terminations.", "The slab is bare and stoichiometric. A learned potential (PET-OMat) chose its cut and starting positions, from which r²SCAN relaxed it, with its middle held. A reconstruction may have been missed.", "The remaining notes are on the crystal's structure and ground state.", "The gap of a halide in r²SCAN is typically 25 to 35% too narrow, by our tests."], "caution": "Some of these results are doubtful; see the notes after them.", "structure": {"cell": {"a": 14.08, "c": 4.266}, "sites": [["Ba", "3f", 0.178, 0, 0], ["Ba", "3f", 0.6267, 0, 0], ["Ba", "6k", 0.1662, 0.4755, 0.5], ["Cl", "2c", "1/3", "2/3", 0], ["Cl", "3g", 0.8113, 0, 0.5], ["F", "1a", 0, 0, 0], ["F", "3f", 0.4386, 0, 0], ["F", "3g", 0.2797, 0, 0.5], ["F", "6j", 0.1823, 0.3759, 0], ["F", "6k", 0.1256, 0.6382, 0.5]], "relaxed_in": "r²SCAN", "starting_structure": "a calculated one from the Materials Project", "slab": {"atoms": 72, "thickness_A": 24.4, "surface_cell": {"a": 4.27, "b": 14.08, "gamma": 90.0}}}, "values": {"mean_surface_energy_J_per_m2": 0.47, "ionisation_energy_eV": [6.52, 6.94], "electron_affinity_eV": [-0.04, 0.38], "ionisation_energy_hse06_eV": [7.1, 7.53], "electron_affinity_hse06_eV": [-0.35, 0.08], "filled_surface_states_above_valence_top_eV": 0.51, "mean_tensile_surface_stress_averaged_over_directions_N_per_m": 0.2, "outer_atoms_move_out_from_slab_middle_A": [{"F": -0.09}, {"Cl": -0.01}]}, "ground_state": {"method": "r²SCAN", "program": "dft", "energy_above_hull_meV_per_atom": 5, "magnetic_order": "none"}, "notes_on_the_results": {"notes": ["The slab's lowest empty level lies 0.7 eV below the crystal's conduction band. It isn't counted as a state of the face, since it is bound by under 0.7 eV, if at all, and so probably spreads into the vacuum.", "The gap is wider than any in our tests, so the band edges may be off by more than in those.", "Another cut of this face gives 0.55 J/m²."]}, "run_times": {"this_property": ["The learned potential PET-OMat, first guess at the structure, which DFT may not use (36 atoms): 8 s on 4 vCPUs (AMD EPYC).", "The learned potential PET-OMat, screening and relaxations of candidate slabs, 4 runs: from 1.8 min (at most 128 atoms, 1 face) to 4.5 min (at most 128 atoms, 7 faces) on 16 vCPUs, summing to 13 min.", "r²SCAN single point, 11 runs (cell with vacuum): from 14 s (72 atoms, 3 k-points) to 3.0 min (180 atoms, 5 k-points) on 16 vCPUs, summing to 11 min.", "r²SCAN single point, 6 runs (36 atoms): from 30 s (3 k-points, cell with vacuum) to 96 s (30 k-points) on 4 vCPUs (Intel Xeon), summing to 6.2 min.", "r²SCAN relaxation in a fixed cell, 8 runs (cell with vacuum): from 28 s (72 atoms, 4 k-points, 4 steps) to 5.7 min (180 atoms, 4 k-points, 7 steps) on 16 vCPUs, summing to 13 min.", "r²SCAN single point with band energies, 4 runs (cell with vacuum): from 92 s (108 atoms, 5 k-points, bands at 15 k-points) to 11 min (180 atoms, 5 k-points, bands at 15 k-points) on 16 vCPUs (AMD EPYC), summing to 16 min.", "r²SCAN single point with band energies (36 atoms, 20 k-points, bands at 1 k-point): 36 s on 4 vCPUs (Intel Xeon).", "HSE06 single point with band energies (36 atoms, 20 k-points, bands at 1 k-point): 60 s on 32 vCPUs (Intel Xeon).", "HSE06 single point, 3 runs (3 k-points, cell with vacuum): from 26 s (36 atoms) to 95 s (72 atoms) on 16 vCPUs (AMD EPYC), summing to 2.6 min.", "Together these used 16 vCPU-hours.", "These runs were for 4 cuts of its faces together."]}}